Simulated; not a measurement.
{"fragment": "Ir(acac)(CO)2", "formula": "IrC7H7O4", "covered_by": "Al*, 8 in the cell, or 4.4 a nm²", "abbreviations": {"acac": "acetylacetonate, C5H7O2"}, "face": "Ir(211)", "about": "Part of a network of reactions for the thermal atomic layer deposition of Ir on itself. The slab was cut from the crystal at rev-vdW-DF2's lattice (a = 3.859 Å), and is 8.5 Å thick, with its lowest 50% of atoms held. It has (111) terraces three atoms wide, between (100) steps. In rev-vdW-DF2's tests of this slab with Cl, CO and an adatom, a finer k-mesh than the energies' moved an energy of adsorption by up to 0.008 eV (0.4%), a wider cell (where the site was the same) by 0.009 eV (0.5%), and more held layers by 0.02 eV (1.2%), where the percentages are of those energies' mean size.", "method": "Plane-wave PAW DFT in our DFT code. rev-vdW-DF2 made the structures and vibrations, from starts that learned potentials proposed, and r²SCAN+rVV10, optB88-vdW and RPBE are single points on those structures. optB88-vdW is close kin to rev-vdW-DF2, so their agreement shows little. RPBE has no dispersion, so it binds large fragments too weakly, to the slab and to each other. A star marks what is adsorbed. Energies are electronic, with no zero-point energy unless they say so. PET-MAD ran with D3 dispersion. The slab is Ir120, with its lowest 60 atoms held, in a cell of 1.82 nm² by 27.5 Å, with a dipole correction. Its k-mesh is 2×2 shifted for structures and 2×2 shifted for energies, which are extrapolated from a Gaussian smearing of 0.2 eV. Each energy had a search for lower electronic states. rev-vdW-DF2's also tested for a magnet, and the other methods have spin only where it found one. In a bond or a structure the slab's atoms are marked (s) and the layer's (l), and z is from the slab's highest atom under the layer alone. Atoms count as bonded within 1.22 times the sum of their covalent radii plus 0.1 Å, and hollows of different stacking aren't told apart. Wavenumbers are with the slab held still, so by the reduced mass the stretch of a bond to one of its atoms is too low, by up to about half where that atom is much the lighter. The layer is held still too, so the stretch of a heavy atom's bond to one of its light atoms can be several times too low. The layer serves as the surface. Its atoms stay near their places in the lowest arrangement found in which all touch the slab, and none of the slab's moves by over about 1.8 Å. Each energy is taken against that layer alone. Whatever the equation names is added to the whole layer. Whether such a layer would form, or last at a process's temperature, isn't tested here.", "the_layer_alone_in_rev-vdW-DF2": {"copies_by_their_bonds": {"Al to 5 Ir": 8}, "contacts_of_bonding_length_between_copies": {"Al–Al": 6}}, "known_errors": ["Against 9 binding energies of H, O and small molecules on Ru, Rh and Ir, derived from measurements, the mean absolute error was 0.33 eV (29% of the mean size) in rev-vdW-DF2, 0.49 (43%) in r²SCAN+rVV10, 0.33 (29%) in optB88-vdW and 0.29 (25%) in RPBE. In rev-vdW-DF2, all of them were too strong. RPBE's error is mostly that of NH₃ and two alkanes, which it binds too weakly or not at all. In rev-vdW-DF2, 7 differences between them of over 0.2 eV (0.61 on average) were 25% off, and 100% had the right sign. So rev-vdW-DF2 missed our pass mark (0.2 eV and 25%, with differences under 50% off and 85% right in sign). Trends between faces are barely tested. No measured case had a halogen, a precursor or a large ligand, or was on Mo or a compound.", "In all 26 whole reactions that were checked against tabulated enthalpies (of metal halides, carbonyls and RuO₄), all four methods put the way from the gaseous precursor to the film too far uphill, by a mean 1.6 to 1.9 eV a molecule (47% to 57% of the mean size). Their spread doesn't show this error, and how it's shared among the steps is unknown.", "That check is of clean faces. Among spectators only two values were checked, water's binding among O on Ru and CO's barrier to burning among O on Rh (with 0.44 of a layer, against the measured 0.5), and the mean absolute error was 0.18 eV (20% of the mean size) in rev-vdW-DF2, 0.33 (37%) in r²SCAN+rVV10, 0.18 (21%) in optB88-vdW and 0.27 (30%) in RPBE. These are too few for a pass.", "A lower arrangement may exist. A fragment that is no step's reactant has seldom had such a start.", "Of 161 random states and tops on covered faces, a search twice as long from another seed found one lower by over 0.1 eV for 29 (18%), by 1.12 eV at most, and only a higher one for 25. It found one for 1 of the 2 that had none.", "In 14 random cases with no spin in the narrower cells, VASP's r²SCAN+rVV10 gave the saddles' heights over their two ends within 0.008 eV of this program's on average (1.0% of their mean size), and 0.04 eV at worst."], "search": "The learned potential PET-MAD relaxed 112 starts, and then 96 changes to the lowest. The starts brought the free molecule down onto the layer, and as that could bond its centre to the surface, 72 more were docked. Another learned potential relaxed the lowest again, with more starts. DFT relaxed 4 of the proposed structures.", "reaction": "Ir(acac)(CO)2(g) → Ir(acac)(CO)2*", "its_energy_eV": {"covered": {"rev-vdW-DF2": -3.88, "r²SCAN+rVV10": -4.59, "optB88-vdW": -3.98, "RPBE": -1.77, "range": "2.82 eV, 79% of their mean size (0.71 eV without RPBE)", "signs": "agree"}, "clean": {"rev-vdW-DF2": -4.36, "r²SCAN+rVV10": -5.1, "optB88-vdW": -4.24, "RPBE": -1.97}}, "rise_from_the_clean_face_eV": {"rev-vdW-DF2": 0.48, "r²SCAN+rVV10": 0.51, "optB88-vdW": 0.27, "RPBE": 0.21, "range": "0.30 eV, 82% of their mean size (0.24 eV without RPBE)", "signs": "agree"}, "in_rev-vdW-DF2": {"bonded": "Ir to 1 Al and 2 Ir; O to 1 Ir; O to 1 Al (×2); C to 1 Al and 1 Ir", "bonded_on_the_clean_face": "Ir to 5 Ir; C to 1 Ir (×3); O to 1 Ir", "bonds_to_the_slab_Å": {"Ir1–Al(l)": [2.58], "Ir1–Ir(s)": [2.65, 2.97], "O7–Ir(s)": [2.26], "O15–Al(l)": [1.77], "C16–Ir(s)": [1.98], "C16–Al(l)": [2.29], "O17–Al(l)": [1.82]}, "own_bonds_Å": {"C2–C6": 1.5, "Ir1–O7": 2.34, "C6–O7": 1.29, "C6–C8": 1.42, "C8–C10": 1.39, "C10–C11": 1.5, "C10–O15": 1.3, "Ir1–C16": 1.9, "C16–O17": 1.3, "Ir1–C18": 1.86, "C18–O19": 1.16}, "bader_charge_e": -1.84, "bader_charges_e": {"Ir1": 0.06, "C2": 0.0, "C6": 0.76, "O7": -1.1, "C8": -0.02, "C10": 0.71, "C11": 0.02, "O15": -1.38, "C16": 0.42, "O17": -1.29, "C18": 0.9, "O19": -1.12}, "work_function_eV": {"the_layer_alone": 4.86, "with_it": 4.49}, "structure_Å": "Ir1 0.00 0.00 1.79; C2 2.03 3.37 3.67; H3 2.29 4.33 3.18; H4 2.83 2.66 3.44; H5 1.97 3.55 4.75; C6 0.72 2.90 3.12; O7 0.71 2.22 2.03; C8 -0.46 3.22 3.83; H9 -0.33 3.62 4.83; C10 -1.77 3.18 3.35; C11 -2.92 3.62 4.19; H12 -3.65 2.79 4.26; H13 -3.45 4.46 3.71; H14 -2.62 3.92 5.20; O15 -2.04 2.81 2.13; C16 -0.17 -1.85 1.39; O17 -0.84 -2.74 2.06; C18 -0.40 -0.16 3.60; O19 -0.71 -0.23 4.72; Ir(s) -0.06 0.64 -0.78; Ir(s) 2.34 -0.29 -0.01; Al(l) -2.35 0.04 0.72; Ir(s) 1.86 2.42 0.09; Al(l) -3.09 2.82 0.71; Ir(s) 0.40 -2.09 -0.49; Al(l) -2.07 -2.95 0.73"}, "doubts": ["Some of these results are doubtful; see the notes after them."], "notes_on_the_results": {"doubts": ["In rev-vdW-DF2 2 of 4 starts of Ir(acac)(CO)2* didn't stay as they were. The lowest of those became Ir(CO)* + acac* + CO*, 2.83 eV below the given state, which may be short-lived."]}, "run_times": ["a search for a fragment's layers with the learned potential PET-MAD (160 atoms): 3,839 s on 16 vCPUs (AMD EPYC).", "anneals by molecular dynamics, and relaxations with a learned potential, and not DFT (128 atoms): 118 s on one shared H100.", "relaxations with a learned potential, and not DFT, 2 runs (128 to 147 atoms): 1 to 60 s each on one shared H100.", "rev-vdW-DF2 relaxation of a slab in our DFT code, 8 runs (128 to 147 atoms): 188 to 1,489 s each on 16 vCPUs (AMD EPYC, Intel Xeon).", "rev-vdW-DF2 single point on a slab in our DFT code, with a search for lower electronic states, 5 runs (128 to 147 atoms): 131 to 2,048 s each on 16 vCPUs (AMD EPYC, Intel Xeon).", "a search for a fragment's poses with the learned potential PET-MAD (147 atoms): 3,430 s on 16 vCPUs (AMD EPYC).", "r²SCAN+rVV10 single point on a slab in our DFT code, with a search for lower electronic states, 2 runs (128 to 147 atoms): 359 to 467 s each on 16 vCPUs (Intel Xeon).", "optB88-vdW single point on a slab in our DFT code, with a search for lower electronic states, 2 runs (128 to 147 atoms): 69 to 167 s each on 16 vCPUs (AMD EPYC, Intel Xeon).", "RPBE single point on a slab in our DFT code, with a search for lower electronic states, 2 runs (128 to 147 atoms): 69 to 331 s each on 16 vCPUs (AMD EPYC, Intel Xeon).", "rev-vdW-DF2 force constants of an adsorbate by finite differences in our DFT code, 4 runs (147 atoms): 1,458 to 3,971 s each on 16 vCPUs (AMD EPYC, Intel Xeon)."]}